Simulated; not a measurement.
{"conductor": "Ru (hcp)", "grain_boundary": "asymmetric 70° boundary (10 -6 -4 1)/(8 -6 -2 -9)", "guest": "F", "series": ["One F atom in each repeat of the asymmetric 70° boundary (10 -6 -4 1)/(8 -6 -2 -9) of Ru (hcp)"], "method_of_the_energies": "Plane-wave PAW DFT in our DFT code, at 0 K, without vibrations or spin–orbit coupling. The periodic cell has 238 atoms, and two boundaries about 16 Å apart, which an inversion makes alike. r²SCAN relaxed its atoms (to 0.015 eV/Å, on a coarser mesh, and without the program's test for saddles) and its third vector. The energies are single points on a mesh of 20 k-points in the whole zone, in a single layer along the normal, with a Gaussian smearing of 0.15 eV extrapolated to none, and with the search for lower electronic states on. Those in PBEsol and RPBE are on r²SCAN's structures, scaled evenly to each method's own bulk volume. The plane waves fade out smoothly around 570 eV in r²SCAN, 510 eV in PBEsol and 510 eV in RPBE. The segregation energy is the cost of moving the guest to the boundary from the perfect crystal, so a negative one favours the boundary. In the perfect crystal the guest has the lowest of 5 forms that r²SCAN relaxed, in holes that a learned potential proposed or in an atom's place, or from starts based on forms that our separate searches had found in other cells. That cell is fixed, and has 144 sites and 66 k-points. Any of the host's atoms that are gained or lost count at the bulk's energy. The clean boundary has the same cutoffs and k-points.", "method_of_the_resistance": "Landauer transmission at zero bias between two semi-infinite perfect crystals, from plane-wave PAW DFT in our DFT code, in r²SCAN, PBEsol and LAK (the meta-GGA of Lebeda, Aschebrock and Kümmel), all on one structure. The junction's potential comes from a slab of 344 atoms, with about 15 Å or more of each crystal, k-points that span 38 Å or more, a Gaussian smearing of 0.1 eV and no search for lower electronic states. Each crystal's potential comes from a bulk run of its own. The plane waves fade out smoothly around 570 eV in r²SCAN, 510 eV in PBEsol and 570 eV in LAK. The conductance per area, G, is averaged over the electrons' energies at 300 K, with the atoms at rest, and is summed over 52 inequivalent k-points in r²SCAN, on a fixed mesh of 10×10. With G₁ and G₂ the perfect crystals' ballistic conductances, the specific resistance is 1/G − (1/G₁ + 1/G₂)/2, a formula that takes the arriving electrons' directions to be randomised. 1 fΩ m² is 10⁻¹⁵ Ω m². The junction is one boundary of the periodic cell, cut midway to the next on each side, and not relaxed again. The program's second, refined self-consistent run was left out.", "structure_found_by": "The clean boundary is the lowest that r²SCAN relaxed after a search on learned potentials. The learned potential PET-MAD relaxed one F atom in each of 152 of the boundary's holes, which gave 79 unlike sites that lie within 4 Å of its plane and beside a disturbed atom. This series takes that potential's three lowest, and others spread evenly over its ranks. This one was number 3 from the lowest, and r²SCAN relaxed it, with no annealing. The guests repeat with the cell.", "tests": "For three lone O and C atoms at such boundaries in Ru and Cu, finer meshes at the boundary changed the segregation energy by at most 0.025 eV (2.5%). A finer sum over k-points, with 15 Å of each crystal in place of 11, changed the added resistance by at most 3% of itself. Thicker grains weren't tested with a guest. Without one, grains about 1.7 times as thick changed the resistance by 7% in MoSi2, by 4% in Cu and by under 2% in seven other conductors. On 15 ordered grain boundaries in 11 conductors, 25 Å of each crystal in the slab changed the resistance by at most 0.5%. As a second code, SIESTA with TBtrans repeated 21 of our smaller general boundaries and faults in PBEsol, on the same structures and by the same formula. Of those, 9 had guests, and all were drawn at random. Our DFT code's whole resistance differed from SIESTA's by a median 0.9%, and by at most 19%.", "lab_check": "We found no usable measurement of what a known amount of an impurity adds to a boundary's resistance. On elemental metals' clean boundaries this method missed its lab check, as in earlier studies, since real polycrystals resisted up to several times as much. These energies haven't been compared with measurements.", "geometry": {"chosen": "At random, from the boundaries with unlike planes on the two sides that fit a small periodic cell, are turned by over 15° and lie over 10° from a symmetric one. It stands for a general boundary, but isn't a draw from a real film's.", "lower grain": {"plane": "(10 -6 -4 1)", "along_x": "[0 -1 1 -2]"}, "upper grain": {"plane": "(8 -6 -2 -9)", "along_x": "[-2 -5 7 0]"}, "disorientation_deg": 70, "that_smallest_equivalent_rotation's_axis_from_the_boundary's_normal_deg": 36, "largest_strain_of_either_grain_in_the_plane_percent": 0.14, "r²SCAN_lattice_constants_A": [2.704, 2.704, 4.262]}, "guests_per_nm2": 0.99, "segregation_energy_eV": {"r²SCAN": -2.7, "PBEsol": -2.72, "RPBE": -2.43}, "resistance": {"r²SCAN": {"specific_resistance_fOhm_m2": 0.779, "conductance_per_fOhm_m2": 0.7079, "perfect_crystal's_ballistic_conductance_per_fOhm_m2": {"lower grain": 1.48, "upper grain": 1.69}, "percent_of_channels_reflected": {"lower grain": 52.3, "upper grain": 58.0}, "percent_that_must_reflect_for_want_of_a_channel_at_the_same_wavevector_of_this_cell": {"lower grain": 0.0, "upper grain": 12.0}, "change_in_the_resistance_on_every_other_k_point_percent": 0.9}, "PBEsol": {"specific_resistance_fOhm_m2": 0.78, "conductance_per_fOhm_m2": 0.7061, "perfect_crystal's_ballistic_conductance_per_fOhm_m2": {"lower grain": 1.48, "upper grain": 1.68}, "percent_of_channels_reflected": {"lower grain": 52.1, "upper grain": 57.9}, "percent_that_must_reflect_for_want_of_a_channel_at_the_same_wavevector_of_this_cell": {"lower grain": 0.0, "upper grain": 13.0}, "change_in_the_resistance_on_every_other_k_point_percent": 0.7}, "LAK": {"specific_resistance_fOhm_m2": 0.788, "conductance_per_fOhm_m2": 0.7038, "perfect_crystal's_ballistic_conductance_per_fOhm_m2": {"lower grain": 1.48, "upper grain": 1.69}, "percent_of_channels_reflected": {"lower grain": 52.6, "upper grain": 58.3}, "percent_that_must_reflect_for_want_of_a_channel_at_the_same_wavevector_of_this_cell": {"lower grain": 0.0, "upper grain": 12.0}, "change_in_the_resistance_on_every_other_k_point_percent": 0.8}}, "its_range_across_methods_as_percent_of_their_mean": 1.1, "resistivity_that_one_such_boundary_across_a_line_every_10_nm_would_add_uOhm_cm": {"r²SCAN": 7.79, "PBEsol": 7.8, "LAK": 7.88}, "the_clean_boundary": {"r²SCAN_energy_J_m2": 2.21, "specific_resistance_fOhm_m2": {"r²SCAN": 0.759, "PBEsol": 0.763, "LAK": 0.765}}, "added_resistance": {"fOhm_m2": {"r²SCAN": 0.019, "PBEsol": 0.017, "LAK": 0.023}, "as_percent_of_the_clean": {"r²SCAN": 2.5, "PBEsol": 2.2, "LAK": 3.0}, "agreement": "Every method has the resistance rise.", "fOhm_m2_on_every_other_k_point": {"r²SCAN": 0.024, "PBEsol": 0.022, "LAK": 0.026}}, "the_boundary": {"about": "In r²SCAN, against the perfect crystal with as many atoms. An atom is disturbed if its dozen or so nearest neighbours lie, as a root mean square, over 0.26 Å from their places on either side. Those counts, the distances and the holes are of the host's atoms alone. A guest's neighbours reach to 1.25 times its shortest bond to another element, allowing for the atoms' sizes.", "guests": [{"height_over_the_boundary's_plane_A": 0.0, "neighbours_A": [["Ru", 2.03], ["Ru", 2.06], ["Ru", 2.07]], "Voronoi_volume_A3": 13.3, "Bader_charge_e": -0.71}], "the_guest_in_the_bulk": {"sort": "in an atom's place", "neighbours_A": [["Ru", 2.14], ["Ru", 2.15], ["Ru", 2.15]], "Voronoi_volume_A3": 13.6, "Bader_charge_e": -0.68}, "farthest_that_a_host_atom_moved_A": 0.4, "with_the_guests": {"repeat's_area_A2": 100.7, "excess_volume_A3_per_A2": 0.37, "disturbed_atoms_per_nm2": 38.7, "thickness_of_their_layer_A": 6.9, "change_in_pairs_within_3.24_A_per_nm2": {"Ru–Ru": -21.8}, "shortest_distances_A": {"Ru–Ru": {"here": 2.4, "in_the_bulk": 2.64}}, "roomiest_hole's_distance_to_its_atoms_A": {"here": 2.2, "in_the_bulk": 1.89}}, "clean": {"repeat's_area_A2": 100.7, "excess_volume_A3_per_A2": 0.29, "disturbed_atoms_per_nm2": 38.7, "thickness_of_their_layer_A": 6.9, "change_in_pairs_within_3.24_A_per_nm2": {"Ru–Ru": -16.9}, "shortest_distances_A": {"Ru–Ru": {"here": 2.39, "in_the_bulk": 2.64}}, "roomiest_hole's_distance_to_its_atoms_A": {"here": 2.11, "in_the_bulk": 1.89}}}, "structure": {"repeat_in_the_plane_A": [[9.7382, 0.0, 0.0], [4.1066, 10.3436, 0.0]], "lower_crystal": {"fills_the_heights_below_A": -0.134, "vectors_A": [[-9.7382, 0.0, 0.0], [-4.1066, -10.3436, 0.0], [-3.7427, -2.0334, 0.2681]], "atoms_A": [["Ru", 5.054, 1.687, -1.586], ["Ru", 3.558, 0.169, -0.022]]}, "atoms_between_A": [["Ru", 3.566, 0.166, -0.015], ["Ru", 10.279, 10.178, 0.015], ["Ru", 3.909, 8.486, 0.284], ["Ru", 6.546, 8.134, 0.322], ["Ru", 9.915, 6.441, 0.532], ["Ru", 2.8, 6.112, 0.558], ["Ru", 6.175, 4.415, 0.782], ["Ru", 8.797, 4.069, 0.806], ["Ru", 2.448, 2.377, 1.028], ["Ru", 5.062, 2.045, 1.08], ["Ru", 8.416, 0.348, 1.308], ["Ru", 1.318, 0.013, 1.348], ["Ru", 8.789, 8.664, 1.608], ["Ru", 11.403, 8.317, 1.664], ["Ru", 5.032, 6.624, 1.881], ["Ru", 7.658, 6.279, 1.928], ["Ru", 11.053, 4.583, 2.1], ["Ru", 3.928, 4.254, 2.143], ["Ru", 9.941, 2.195, 2.397], ["Ru", 7.314, 2.555, 2.401], ["Ru", 3.549, 0.502, 2.668], ["Ru", 6.168, 0.193, 2.692], ["Ru", 3.922, 8.854, 2.918], ["Ru", 6.51, 8.489, 2.984], ["Ru", 9.931, 6.797, 3.235], ["Ru", 2.803, 6.487, 3.263], ["Ru", 8.804, 4.408, 3.446], ["Ru", 6.172, 4.771, 3.496], ["Ru", 2.442, 2.694, 3.73], ["Ru", 5.058, 2.388, 3.744], ["Ru", 8.425, 0.696, 3.934], ["Ru", 1.334, 0.341, 4.016], ["Ru", 8.838, 8.995, 4.236], ["Ru", 11.416, 8.706, 4.383], ["Ru", 7.619, 6.66, 4.563], ["Ru", 5.025, 7.052, 4.635], ["Ru", 10.99, 4.871, 4.762], ["Ru", 3.934, 4.628, 4.767], ["Ru", 9.954, 2.5, 5.012], ["Ru", 7.279, 2.941, 5.069], ["Ru", 6.215, 0.611, 5.324], ["Ru", 3.564, 0.818, 5.363], ["Ru", 12.357, 6.711, 5.881], ["Ru", 9.835, 7.109, 5.907], ["Ru", 8.727, 4.846, 6.005], ["Ru", 7.038, 8.715, 6.084], ["Ru", 6.113, 5.246, 6.257], ["Ru", 4.977, 2.825, 6.29], ["Ru", 8.628, 0.168, 6.482], ["Ru", 2.33, 2.873, 6.547], ["Ru", 1.362, 0.308, 6.622], ["Ru", 4.388, 8.394, 6.734], ["F", 9.997, 9.733, 6.961], ["Ru", 3.636, 4.969, 7.219], ["Ru", 9.456, 2.481, 7.387], ["Ru", 11.56, 8.468, 7.415], ["Ru", 10.748, 4.956, 7.476], ["Ru", 6.949, 1.996, 7.714], ["Ru", 7.688, 6.885, 7.843], ["Ru", 7.907, 4.342, 8.203], ["Ru", 4.135, 1.619, 8.261], ["Ru", 8.577, 9.348, 8.36], ["Ru", 5.083, 6.578, 8.542], ["Ru", 5.434, 3.934, 8.635], ["Ru", 6.125, 8.951, 8.642], ["Ru", 1.579, 1.337, 8.834], ["Ru", 12.119, 6.296, 9.092], ["Ru", 2.696, 3.631, 9.134], ["Ru", 8.713, 0.885, 9.275], ["Ru", 3.502, 8.614, 9.372], ["Ru", 9.478, 5.893, 9.59], ["Ru", 9.88, 3.284, 9.732], ["Ru", 6.095, 0.54, 9.846], ["Ru", 10.608, 8.293, 9.846], ["Ru", 6.846, 5.536, 10.175], ["Ru", 7.241, 2.846, 10.226], ["Ru", 7.969, 7.891, 10.376], ["Ru", 3.454, 0.136, 10.401], ["Ru", 4.243, 5.167, 10.656], ["Ru", 4.6, 2.514, 10.732], ["Ru", 4.981, 10.151, 10.905], ["Ru", 5.361, 7.547, 10.965], ["Ru", 11.374, 4.819, 11.229], ["Ru", 1.996, 2.173, 11.306], ["Ru", 12.081, 9.763, 11.453], ["Ru", 12.484, 7.177, 11.516], ["Ru", 8.737, 4.428, 11.749], ["Ru", 9.113, 1.788, 11.793], ["Ru", 9.46, 9.413, 11.996], ["Ru", 9.847, 6.806, 12.031], ["Ru", 6.112, 4.049, 12.294], ["Ru", 6.473, 1.41, 12.312], ["Ru", 6.849, 9.037, 12.533], ["Ru", 7.233, 6.425, 12.604], ["Ru", 3.494, 3.682, 12.821], ["Ru", 3.865, 1.058, 12.868], ["Ru", 4.23, 8.679, 13.082], ["Ru", 4.612, 6.069, 13.12], ["Ru", 10.599, 3.318, 13.359], ["Ru", 1.238, 0.694, 13.392], ["Ru", 11.343, 8.308, 13.608], ["Ru", 11.724, 5.694, 13.667], ["Ru", 7.978, 2.935, 13.879], ["Ru", 8.358, 0.319, 13.929], ["Ru", 8.727, 7.935, 14.151], ["Ru", 9.104, 5.329, 14.198], ["Ru", 5.363, 2.584, 14.428], ["Ru", 9.844, 10.302, 14.465], ["Ru", 6.1, 7.571, 14.693], ["Ru", 6.482, 4.955, 14.731], ["Ru", 2.739, 2.21, 14.957], ["Ru", 7.223, 9.929, 15.0], ["Ru", 3.484, 7.196, 15.219], ["Ru", 3.861, 4.584, 15.27], ["Ru", 9.854, 1.84, 15.492], ["Ru", 4.6, 9.572, 15.54], ["Ru", 10.597, 6.833, 15.76], ["Ru", 10.976, 4.22, 15.804], ["Ru", 7.234, 1.475, 16.033], ["Ru", 11.716, 9.2, 16.075]], "upper_crystal": {"fills_the_heights_above_A": 16.184, "vectors_A": [[-9.7382, 0.0, 0.0], [-4.1066, -10.3436, 0.0], [0.7426, 4.988, 0.2679]], "atoms_A": [["Ru", 7.976, 6.462, 16.296], ["Ru", 8.354, 3.846, 16.34]]}}, "run_times": ["relaxations of the guest in the boundary's holes, on the learned potential PET-MAD (238 atoms): 873 s on 32 vCPUs (Intel Xeon).", "r²SCAN relaxation of the boundary with its guest, in our DFT code (238 atoms): 598 s on 32 vCPUs (AMD EPYC 9755).", "r²SCAN single points of the grains' perfect crystals, in our DFT code, 2 runs (2 atoms): 12 to 17 s each on one H200.", "r²SCAN relaxation of the clean boundary, in our DFT code (236 atoms): 12 s on one H200.", "relaxations of the guest in the perfect crystal's holes, on the learned potential PET-MAD (145 atoms): 98 s on 32 vCPUs (AMD EPYC).", "r²SCAN relaxation of the guest in the perfect crystal, in our DFT code, 3 runs (144 to 145 atoms): 16 to 20 s each on one H200.", "r²SCAN relaxation of the guest in the perfect crystal, in our DFT code, 2 runs (144 atoms): 14 to 16 s each on one H100.", "r²SCAN single point of the perfect supercell, in our DFT code, 2 runs (144 atoms): 11 to 66 s each on one H200.", "r²SCAN single point of the guest in the perfect crystal, in our DFT code, 2 runs (144 atoms): 105 to 114 s each on one H100.", "r²SCAN single point of the guest in the perfect crystal, in our DFT code (144 atoms): 110 s on one H200.", "PBEsol relaxation of the bulk, in our DFT code (2 atoms): 8 s on 16 vCPUs (AMD EPYC).", "PBEsol single point of the guest in the perfect crystal, in our DFT code (144 atoms): 55 s on one H100.", "PBEsol single point of the perfect supercell, in our DFT code (144 atoms): 40 s on one H200.", "RPBE relaxation of the bulk, in our DFT code (2 atoms): 9 s on 16 vCPUs (AMD EPYC).", "RPBE single point of the guest in the perfect crystal, in our DFT code (144 atoms): 65 s on one H100.", "RPBE single point of the perfect supercell, in our DFT code (144 atoms): 44 s on one H200.", "r²SCAN single point of the bicrystal with its guests, in our DFT code (238 atoms): 98 s on one H100.", "PBEsol single point of the bicrystal with its guests, in our DFT code (238 atoms): 50 s on one H100.", "PBEsol single points of the grains' perfect crystals, in our DFT code (2 atoms): 13 s on one H200.", "RPBE single point of the bicrystal with its guests, in our DFT code (238 atoms): 51 s on one H100.", "RPBE single points of the grains' perfect crystals, in our DFT code (2 atoms): 9 s on one H200.", "r²SCAN single point of the bicrystal, in our DFT code (236 atoms): 94 s on one H200.", "PBEsol single point of the bicrystal, in our DFT code (236 atoms): 50 s on one H200.", "RPBE single point of the bicrystal, in our DFT code (236 atoms): 46 s on one H200.", "r²SCAN transmission in our DFT code (344 atoms): 363 s on one H100.", "PBEsol transmission in our DFT code (344 atoms): 315 s on one H100.", "LAK transmission in our DFT code (344 atoms): 367 s on one H100.", "r²SCAN transmission in our DFT code (343 atoms): 329 s on one H200.", "PBEsol transmission in our DFT code (343 atoms): 279 s on one H200.", "LAK transmission in our DFT code (343 atoms): 324 s on one H200.", "r²SCAN relaxation of the boundary with its guests taken out again, in our DFT code (236 atoms): 611 s on 32 vCPUs (AMD EPYC 9755)."]}